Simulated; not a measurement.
{"material": "amorphous Ta₆₄Zr₂₂Si₁₄ oxide", "family": "optical oxide films and glasses", "design": {"base": "Ta", "second": "Si", "second_percent": 14, "third": "Zr", "third_percent": 22, "fourth": null, "fourth_percent": 0}, "nominal_atomic_percent": {"O": 69.88, "Si": 4.22, "Ta": 19.28, "Zr": 6.63}, "method": "One cell of this glass, which learned potentials quenched from the melt and DFT then relaxed. One cell's values scatter about the glass's. Springs kept the hot anions from pairing. So fast a quench leaves more disorder than a real glass has, and the composition may really crystallise or unmix. VASP then calculated the cells in r²SCAN+rVV10 at one k-point, without spin. A cell counts as relaxed if no force is over 0.15 eV/Å. A learned potential proposes how the ions follow a strain or a field, and directions in which it slides are pinned. That can leave one cell's modulus a fifth too high. The moduli are Voigt's averages, an upper bound. Neighbours are counted within 1.32 times the cation's usual distance to its three nearest anions, and their means are over the cations. The mean bond length averages each kind of bond's median. The formation energy is from the elements' crystals and molecules, whose runs had their own cutoff and k-meshes, with no correction. The electrons' responses are plain r²SCAN's. The spectrum is of independent electrons on a finer mesh, with the empty bands raised by HSE06's shift. Tauc's line is fitted where α is 30,000 to 200,000 per cm, and no gap is given where it ends well below the cells' lowest transitions. The index is at 633 nm, from ε∞ in a finite field, with that spectrum's dispersion.", "check_against_measurements": {"summary": "Against measurements on dense films and bulk glasses of oxides and oxynitrides, this method's mean error, and its root-mean-square error in a change, were: density 1% low and 5% (45 cases); Young's modulus 18% low and 21% (29 cases); index 1% high and 3% (34 cases); dielectric constant κ 3% low and 37% (76 cases); Tauc gap 13% low and 23% (31 cases, and 1 with no value). Over amorphous materials of all sorts, they were 1% high and 2% for 50 bond lengths, and 1% high and 13% for 53 coordination numbers. No formation energy or thermal conductivity was compared.", "properties": {"density": {"bar": "met", "least_change_taken_as_resolved": "12%"}, "Young's modulus": {"bar": "missed, with an error in a change of 21% (23% among films), against a bar of 11% and 64% for predicting no change", "least_change_taken_as_resolved": "26%"}, "refractive index": {"bar": "missed, with an error in a change of 4.1% among films, against a bar of 3.5% and 19% for predicting no change", "least_change_taken_as_resolved": "7%"}, "dielectric constant κ": {"bar": "missed, with an error in a change of 37% (45% among films), against a bar of 15% and 90% for predicting no change", "least_change_taken_as_resolved": "57%"}, "Tauc gap": {"bar": "missed, with an error in a change of 23%, against a bar of 9% and 39% for predicting no change", "least_change_taken_as_resolved": "26%"}, "mean bond length": {"bar": "missed, with an error in a change of 2.7% among films, against a bar of 2% and 22% for predicting no change", "least_change_taken_as_resolved": "4%"}, "mean coordination number": {"bar": "missed, with an error in a change of 13% (15% among films), against a bar of 10% and 69% for predicting no change", "least_change_taken_as_resolved": "17%"}}}, "atoms_in_the_cell": {"O": 72, "Si": 4, "Ta": 20, "Zr": 7}, "density_g_per_cm3": 6.618, "youngs_modulus_gpa": 105.074, "mean_coordination": 5.581, "mean_bond_length_angstrom": 1.969, "formation_energy_ev_per_atom": -3.163, "static_dielectric_constant": 17.557, "refractive_index": 2.068, "tauc_gap_ev": 4.833, "bulk_modulus_gpa": 81.193, "shear_modulus_gpa": 40.907, "electronic_dielectric_constant": 4.115, "hse06_gap_between_levels_at_gamma_ev": 4.797, "failures": [], "structure_from_the_learned_potential": {"cubic_cell_side_angstrom": 11.166, "positions_angstrom": {"O": [[2.653, 6.94, 7.742], [5.395, 7.631, 7.369], [9.52, 5.602, 5.058], [6.256, 2.068, 5.438], [7.971, 2.923, 9.167], [5.497, 6.798, 10.559], [1.76, 9.65, 2.136], [9.025, 9.126, 5.429], [1.754, 1.99, 11.136], [8.354, 6.482, 2.137], [7.714, 8.503, 0.487], [0.147, 4.677, 11.072], [5.708, 9.128, 9.534], [8.607, 1.362, 6.914], [9.172, 5.058, 8.888], [4.368, 10.864, 0.925], [0.644, 8.309, 4.2], [2.067, 4.071, 9.177], [2.191, 0.723, 3.403], [4.206, 3.524, 4.319], [8.632, 10.961, 9.336], [2.384, 10.034, 10.633], [7.741, 2.686, 1.703], [8.007, 4.024, 6.739], [5.915, 7.542, 2.046], [10.459, 8.748, 8.807], [3.279, 4.361, 6.819], [5.869, 4.913, 1.502], [5.994, 1.009, 9.832], [10.544, 4.823, 2.76], [0.601, 4.683, 6.439], [3.246, 7.571, 5.245], [1.48, 7.855, 10.036], [10.281, 2.845, 4.83], [7.623, 4.295, 3.959], [6.62, 5.39, 8.731], [1.304, 1.349, 6.066], [6.568, 9.99, 5.057], [10.813, 1.377, 2.536], [4.813, 0.429, 3.721], [8.251, 7.792, 9.283], [4.345, 2.994, 10.446], [3.982, 1.542, 6.253], [6.302, 0.136, 7.356], [2.69, 3.585, 1.75], [8.19, 6.665, 7.057], [1.072, 6.981, 1.761], [3.693, 0.96, 8.889], [8.367, 1.073, 3.713], [1.079, 0.222, 8.69], [10.416, 7.985, 0.491], [5.456, 2.894, 8.004], [1.167, 9.577, 6.889], [10.884, 2.578, 9.142], [3.312, 5.437, 0.09], [10.688, 7.477, 6.564], [9.832, 2.132, 0.2], [0.219, 6.07, 8.665], [10.933, 10.909, 4.776], [1.395, 3.245, 4.1], [7.086, 7.372, 4.762], [3.937, 10.175, 6.113], [8.92, 10.861, 0.97], [5.851, 5.007, 5.89], [3.264, 7.936, 1.034], [1.564, 5.692, 4.123], [8.798, 4.726, 0.456], [3.695, 6.019, 2.815], [3.13, 9.529, 8.374], [3.902, 9.114, 3.382], [7.974, 8.99, 3.019], [0.041, 10.136, 10.755]], "Si": [[4.879, 2.047, 9.249], [7.663, 8.909, 4.603], [7.773, 4.344, 8.325], [7.479, 7.892, 1.934]], "Ta": [[3.718, 8.266, 6.845], [9.911, 3.72, 10.237], [1.248, 8.59, 0.622], [2.838, 4.347, 3.403], [3.536, 10.717, 2.602], [7.576, 0.987, 8.443], [9.832, 7.011, 8.119], [5.417, 0.272, 5.535], [4.775, 3.473, 6.189], [9.045, 1.237, 1.948], [10.949, 9.154, 5.532], [2.692, 3.702, 10.942], [0.664, 1.358, 4.254], [11.07, 4.638, 4.607], [7.623, 5.726, 5.497], [1.742, 5.272, 7.771], [6.395, 7.365, 9.039], [7.555, 4.521, 2.015], [4.566, 6.581, 1.051], [1.183, 9.437, 9.006]], "Zr": [[8.297, 2.384, 5.238], [9.155, 9.368, 10.638], [10.414, 6.02, 1.231], [0.28, 1.062, 10.395], [4.329, 10.437, 10.104], [2.559, 0.334, 7.131], [2.422, 7.68, 3.319]]}}, "structure_relaxed_by_dft": {"cubic_cell_side_angstrom": 11.148, "positions_angstrom": {"O": [[2.635, 6.952, 7.742], [5.393, 7.615, 7.336], [9.498, 5.592, 5.061], [6.247, 2.071, 5.447], [7.962, 2.917, 9.151], [5.466, 6.814, 10.519], [1.766, 9.66, 2.117], [9.009, 9.094, 5.434], [1.719, 1.963, 11.115], [8.343, 6.476, 2.136], [7.693, 8.476, 0.469], [0.195, 4.624, 11.082], [5.727, 9.132, 9.497], [8.598, 1.372, 6.909], [9.161, 5.05, 8.865], [4.374, 10.867, 0.921], [0.639, 8.292, 4.166], [2.071, 4.044, 9.137], [2.188, 0.722, 3.42], [4.227, 3.504, 4.298], [8.658, 10.952, 9.325], [2.395, 9.999, 10.611], [7.743, 2.684, 1.695], [7.988, 4.027, 6.727], [5.893, 7.535, 2.044], [10.445, 8.731, 8.775], [3.257, 4.379, 6.78], [5.87, 4.914, 1.462], [6.005, 1.042, 9.835], [10.497, 4.8, 2.762], [0.578, 4.664, 6.449], [3.243, 7.558, 5.232], [1.483, 7.827, 10.025], [10.265, 2.832, 4.828], [7.605, 4.292, 3.943], [6.604, 5.381, 8.735], [1.284, 1.352, 6.076], [6.562, 9.979, 5.066], [10.789, 1.4, 2.532], [4.83, 0.45, 3.709], [8.259, 7.767, 9.275], [4.299, 2.991, 10.463], [3.966, 1.556, 6.244], [6.281, 0.146, 7.361], [2.679, 3.573, 1.756], [8.16, 6.671, 7.051], [1.075, 6.961, 1.762], [3.7, 0.963, 8.881], [8.339, 1.057, 3.713], [1.084, 0.2, 8.686], [10.4, 7.975, 0.508], [5.433, 2.916, 8.01], [1.189, 9.546, 6.867], [10.867, 2.567, 9.107], [3.285, 5.425, 0.089], [10.706, 7.444, 6.55], [9.803, 2.126, 0.186], [0.216, 6.049, 8.685], [10.91, 10.888, 4.771], [1.392, 3.24, 4.102], [7.064, 7.366, 4.745], [3.923, 10.175, 6.095], [8.935, 10.821, 0.962], [5.835, 4.998, 5.884], [3.257, 7.925, 1.032], [1.555, 5.682, 4.121], [8.802, 4.734, 0.434], [3.692, 6.003, 2.803], [3.141, 9.522, 8.356], [3.9, 9.107, 3.379], [7.957, 8.985, 3.011], [0.058, 10.09, 10.725]], "Si": [[4.866, 2.069, 9.266], [7.649, 8.898, 4.595], [7.753, 4.337, 8.315], [7.459, 7.883, 1.926]], "Ta": [[3.711, 8.259, 6.831], [9.91, 3.716, 10.213], [1.249, 8.589, 0.623], [2.846, 4.337, 3.408], [3.541, 10.717, 2.601], [7.568, 0.988, 8.446], [9.811, 6.99, 8.098], [5.406, 0.274, 5.529], [4.753, 3.46, 6.182], [9.024, 1.222, 1.943], [10.936, 9.126, 5.513], [2.624, 3.699, 10.94], [0.651, 1.365, 4.263], [11.058, 4.631, 4.615], [7.594, 5.715, 5.476], [1.732, 5.271, 7.767], [6.394, 7.359, 9.002], [7.554, 4.526, 1.995], [4.558, 6.562, 1.034], [1.197, 9.393, 8.977]], "Zr": [[8.281, 2.381, 5.232], [9.148, 9.333, 10.612], [10.419, 6.01, 1.244], [0.245, 1.037, 10.366], [4.335, 10.422, 10.097], [2.553, 0.344, 7.136], [2.429, 7.662, 3.31]]}}, "run_times": ["melt and quench on the learned potential PET-MAD-S 1.6 (with VASP's single points, to correct its pressure), 6 runs (96 to 103 atoms): 7,499 to 8,879 s each on 4 vCPUs (AMD EPYC).", "r²SCAN+rVV10 relaxation in VASP, 6 runs (96 to 103 atoms): 305 to 754 s each on 16 vCPUs (AMD EPYC, Intel Xeon).", "r²SCAN response to a field in VASP, 4 runs (96 to 103 atoms): 2,306 to 4,121 s each on 16 vCPUs (AMD EPYC).", "r²SCAN+rVV10 force constants in VASP, 4 runs (96 to 103 atoms): 474 to 856 s each on 16 vCPUs (AMD EPYC, Intel Xeon).", "r²SCAN+rVV10 elastic constants in VASP, 6 runs (96 to 103 atoms): 1,081 to 1,555 s each on 16 vCPUs (AMD EPYC).", "HSE06 levels in VASP, 4 runs (96 to 103 atoms): 205 to 384 s each on 16 vCPUs (AMD EPYC, Intel Xeon).", "r²SCAN optical spectrum in VASP, 4 runs (96 to 103 atoms): 572 to 1,172 s each on 16 vCPUs (AMD EPYC, Intel Xeon).", "r²SCAN response to a field in VASP (again, by damped steps, as the Born charges had missed their sum rule) (96 atoms): 2,810 s on 16 vCPUs (AMD EPYC)."]}